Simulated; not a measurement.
{"formula": "La3Ru2In2", "space_group": "Pnma", "property": "relaxed structure and formation energy", "method": {"name": "r²SCAN", "program": "dft", "known_error": "On alloys and other crystals with few anions or none in our tests, it missed measured formation enthalpies by 0.05 eV per atom and volumes by 1.5% on average. Its competing phases and elements may have used any of our builds. Put on one zero, their energies agreed within 0.13 meV per atom in nine of ten, but about one magnetic run in fifty ended in another state."}, "notes": ["A learned potential took the relaxation's first steps, and DFT finished it. No distortion of lower symmetry was looked for, except any that an order of spins or orbitals brings, so the crystal may be unstable against one.", "The hull is built from a list of measured and predicted phases of these elements, in the same method. Most of those were relaxed by a learned potential and then loosely by DFT, which in a few left the potential's cell as it was.", "In our tests the cohesive energies of 22 transition metals missed by 0.4 eV per atom on average, and a compound carries its elements' errors in proportion.", "The states at the Fermi level are averaged over about 0.1 eV.", "A label such as La1 counts that element's sites, in the structure's order.", "The formation energy is relative to double hcp La, hcp Ru and tetragonal In.", "Our list of phases has no other structure of this formula, so none was compared."], "values": {"formation_energy_eV_per_atom": -0.496, "energy_above_hull_meV_per_atom": 3, "cohesive_energy_eV_per_atom": 4.67, "band_gap_eV": 0.0, "states_at_fermi_level_per_eV_per_atom": 0.52, "unenhanced_sommerfeld_coefficient_mJ_per_K2_per_mol_of_atoms": 1.22, "density_g_per_cm3": 8.08, "volume_Å3_per_atom": 24.9, "magnetic_order": "none", "dimensions_of_bonding": 3, "is_polar": false, "nearest_neighbours_Å": {"La–Ru": 2.38, "Ru–In": 2.8, "La–In": 3.32}, "neighbours": {"La1": "4 Ru (1 at 2.38, 1 at 2.92 and 2 at 3.58 Å, the nearest two 132° apart), 5 In (1 at 3.42 and 4 at 3.66 Å) and 5 La (2 at 3.57, 2 at 3.68 and 1 at 3.70 Å)", "La2": "6 In at 3.32 to 3.42 Å, 6 Ru (1 at 3.48, 2 at 3.62 and 3 at 3.66 Å) and 4 La (2 at 3.55, 1 at 3.64 and 1 at 3.70 Å)", "La3": "4 Ru (1 at 2.39, 1 at 2.87 and 2 at 3.27 Å, the nearest two 123° apart), 3 In (2 at 3.43 and 1 at 3.47 Å) and 5 La (2 at 3.55, 2 at 3.57 and 1 at 3.64 Å)", "Ru1": "7 La (1 at 2.38, 1 at 2.87 and 5 at 3.27 to 3.66 Å) and 3 In (2 at 2.91 and 1 at 2.94 Å)", "Ru2": "7 La (1 at 2.39, 1 at 2.92 and 5 at 3.48 to 3.62 Å) and 3 In (2 at 2.80 and 1 at 2.90 Å)", "In1": "3 Ru (2 at 2.91 and 1 at 2.94 Å), 1 In at 3.19 Å and 8 La at 3.37 to 3.66 Å", "In2": "3 Ru (2 at 2.80 and 1 at 2.90 Å), 1 In at 3.19 Å and 4 La (1 at 3.32, 2 at 3.36 and 1 at 3.42 Å)"}, "lowest_mixture_of_other_formulas": [{"formula": "La3Ru2In3", "space_group": "C2/m", "share_of_atoms": 0.508, "formation_energy_eV_per_atom": -0.547, "structure_is_by_analogy": true}, {"formula": "La5Ru3In2", "space_group": "I2_13", "share_of_atoms": 0.476, "formation_energy_eV_per_atom": -0.464, "structure_is_by_analogy": true}, {"formula": "Ru", "share_of_atoms": 0.016}], "energy_above_that_mixture_meV_per_atom": 3}, "structure": {"cell": {"a": 17.641, "b": 5.013, "c": 7.885}, "sites": [["La", "4c", 0.0758, 0.25, 0.0237], ["La", "4c", 0.141, 0.25, 0.47], ["La", "4c", 0.3293, 0.25, 0.2816], ["Ru", "4c", 0.2107, 0.25, 0.0322], ["Ru", "4c", 0.4608, 0.25, 0.2108], ["In", "4c", 0.3003, 0.25, 0.717], ["In", "4c", 0.4723, 0.25, 0.8435]], "relaxed_in": "r²SCAN", "before_relaxation": {"source": "a guess, made by putting other elements into another crystal's structure, and relaxing or resizing it with learned potentials", "space_group": "Pnma", "cell": {"a": 17.337, "b": 5.151, "c": 7.872}, "sites": [["La", "4c", 0.0761, 0.25, 0.0215], ["La", "4c", 0.1364, 0.25, 0.4576], ["La", "4c", 0.3322, 0.25, 0.2721], ["Ru", "4c", 0.2128, 0.25, 0.0315], ["Ru", "4c", 0.4692, 0.25, 0.1966], ["In", "4c", 0.2971, 0.25, 0.7119], ["In", "4c", 0.471, 0.25, 0.8341]]}}, "notes_on_the_results": {"notes": ["No lower state came from starting with parallel or opposed spins."]}, "run_times": {"relaxation_and_ground_state": ["The learned potential PET-MAD, first guess at the structure, which DFT may not use (28 atoms): 15 s on 4 vCPUs (AMD EPYC).", "r²SCAN single point (28 atoms, 12 k-points, spin-polarised): 80 s on 4 vCPUs (Intel Xeon).", "r²SCAN single point, 13 runs: from 18 s (28 atoms, 48 k-points, light settings) to 63 s (28 atoms, 48 k-points, spin-polarised, light settings) on 16 vCPUs (Intel Xeon), summing to 9.0 min.", "r²SCAN relaxation (28 atoms, 64 k-points, 7 steps): 86 s on 16 vCPUs (Intel Xeon).", "r²SCAN single point with band energies (28 atoms, 72 k-points, bands at 100 k-points): 82 s on 16 vCPUs (Intel Xeon).", "Together these used 3.3 vCPU-hours."]}}